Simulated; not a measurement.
{"formula": "Ca2Ag5F12", "space_group": "P-1", "property": "magnetic ground state among collinear orders", "method": {"name": "r²SCAN", "program": "dft", "known_error": "On insulators without a U in our tests, it told rightly whether a magnet has a net moment or is an antiferromagnet in 124 of 135, missed measured ordered moments by 0.4 μB on average, and gave an order to 9 of 22 that really have none. Its competing phases and elements may have used any of our builds. Put on one zero, their energies agreed within 0.13 meV per atom in nine of ten, but about one magnetic run in fifty ended in another state."}, "notes": ["The moments are spins alone, and a site's is that within a sphere whose radius is about 0.4 of its atom's shortest bond.", "A label such as Ag1 counts that element's sites, in the structure's order."], "caution": "Some of these results are doubtful; see the notes after them.", "values": {"magnetic_order": "ferrimagnetic", "kind_of_order_is_decided_in_this_method": false, "net_moment_μB_per_formula_unit": 1.0, "magnetisation_T": 0.043, "site_moments_μB": {"Ag1": 0.52, "Ag3": [0.51, -0.51], "Ag2": [0.04, 0.01], "F3": [0.09, -0.09], "F1": [0.08, -0.08], "F2": 0.1, "F4": 0.1, "F6": [0.1, -0.1], "F5": [0.11, -0.11]}, "list_of_orders": [{"order": "spins opposed in none of the Ag3–Ag3 pairs at 3.15 Å, none of the Ag1–Ag3 pairs at 3.92 Å, none of the Ag3–Ag3 pairs at 4.27 Å and all of the Ag1–Ag3 pairs at 5.53 Å", "energy_meV_per_magnetic_atom": -5.0}, {"order": "spins opposed in all of the Ag3–Ag3 pairs at 3.15 Å, half of the Ag1–Ag3 pairs at 3.92 Å, all of the Ag3–Ag3 pairs at 4.27 Å and half of the Ag1–Ag3 pairs at 5.53 Å", "energy_meV_per_magnetic_atom": -4.4}, {"order": "the ground state's order (spins opposed in all of the Ag3–Ag3 pairs at 3.15 Å, half of the Ag1–Ag3 pairs at 3.92 Å, none of the Ag3–Ag3 pairs at 4.27 Å and half of the Ag1–Ag3 pairs at 5.53 Å)", "energy_meV_per_magnetic_atom": -4.3}, {"order": "parallel spins", "energy_meV_per_magnetic_atom": 0}]}, "structure": {"cell": {"a": 6.618, "b": 6.934, "c": 7.202, "alpha": 90.57, "beta": 113.52, "gamma": 114.32}, "sites": [["Ag", "1a", 0, 0, 0], ["Ag", "2i", 0.3271, 0.9497, 0.7374], ["Ag", "2i", 0.4389, 0.4347, 0.6868], ["Ca", "2i", 0.0426, 0.6093, 0.2542], ["F", "2i", 0.0597, 0.3425, 0.4608], ["F", "2i", 0.0976, 0.1278, 0.7669], ["F", "2i", 0.1807, 0.4297, 0.1061], ["F", "2i", 0.2619, 0.8816, 0.1085], ["F", "2i", 0.3655, 0.6344, 0.8408], ["F", "2i", 0.4668, 0.7481, 0.4714]], "relaxed_in": "r²SCAN", "starting_structure": "a calculated one from the Alexandria database"}, "ground_state": {"method": "r²SCAN", "program": "dft", "energy_above_hull_meV_per_atom": 67}, "notes_on_the_results": {"notes": ["By their coarse meshes of k-points, the list's energies can be several meV off.", "The crystal's relaxation began in space group C2/m with 19 atoms in the primitive cell, and didn't keep that symmetry.", "The magnetic order is undecided, since the lowest states are too close to rank with confidence. One of them has opposed spins and no net moment, and the values are for another. Spins are opposed in all of the Ag3–Ag3 pairs at 3.15 Å and in half of the Ag1–Ag3 pairs at 3.92 Å.", "No state is clearly lower than this one, of those found from 39 collinear starts. The list's distances and energies, per magnetic atom, are from rougher runs with fewer k-points, on one structure close to the final one. With the two compared states relaxed and with the full k-points, this state lies 234 meV per magnetic atom below parallel spins. With the full k-points, and relaxed, the order that promised the most (at −5.0 in the rougher runs) lies 0.6 meV per magnetic atom below this state. The list leaves out further states, from −4.0 up. The atoms that count as magnetic here are 3/5 of the Ag.", "A start with parallel spins that is relaxed from this order's structure ends 3.9 meV per magnetic atom above it. So the larger difference holds a change of structure, and isn't only a coupling of the spins.", "Parallel spins gain 48 meV per magnetic atom when they are relaxed from the opposed order's symmetrised structure, with the net moment held at 3 μB in the primitive cell, instead of the 1.0 that they had reached freely. That shifts atoms by up to 0.52 Å, and the gain includes any tilts or other moves that come with it. The comparison of the orders is with that state.", "Parallel spins lie far closer to this order in the list, so they have a lower state than the one that was relaxed. The final difference is then too large for a coupling of the spins.", "Without a U, the gap in r²SCAN of a compound with moments on an open d shell can be several times too narrow."]}}